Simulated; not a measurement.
{"formula": "Ba3SrPd", "space_group": "Pm-3m", "property": "electric field gradients and quadrupole couplings", "method": {"name": "r²SCAN", "program": "dft", "known_error": "In our tests on 74 crystals, 83 quadrupole couplings of various elements lay typically 10% from the measured ones, and within 25% four times in five, though small ones can be far off."}, "notes": ["The gradients are for atoms at rest. Vzz is the tensor's principal value of largest size. A coupling is the size of eQVzz/h, for the isotope's tabulated quadrupole moment Q (Stone, IAEA, INDC(NDS)-0833, 2021)."], "caution": "The crystal's structure or ground state is in some doubt; see the notes after the results.", "structure": {"cell": {"a": 6.403}, "sites": [["Ba", "3c", 0, 0.5, 0.5], ["Sr", "1a", 0, 0, 0], ["Pd", "1b", 0.5, 0.5, 0.5]], "relaxed_in": "r²SCAN", "starting_structure": "a calculated one from the Open Quantum Materials Database"}, "values": {"sites": {"Ba": {"Vzz_1e21_V_per_m2": -8.03, "asymmetry": 0.0, "Vzz_axis": "along ⟨100⟩ (towards a neighbouring Pd)", "isotope": "137Ba", "quadrupole_coupling_size_MHz": 45.8, "highest_NQR_line_MHz": 22.9}, "Sr": {"Vzz_1e21_V_per_m2": 0.0}, "Pd": {"Vzz_1e21_V_per_m2": 0.0}}}, "ground_state": {"method": "r²SCAN", "program": "dft", "energy_above_hull_meV_per_atom": 34, "magnetic_order": "none"}, "notes_on_the_results": {"notes": ["Among the atoms of Ba, Vzz lies along 3 different directions.", "The remaining notes are on the crystal's structure and ground state.", "Another structure of this formula, one from Alexandria in space group Pmn2_1, lies 24 meV per atom below the crystal."]}, "run_times": {"this_property": ["r²SCAN single point with electric field gradients, 2 runs (5 atoms): 15 s (686 k-points) and 22 s (1,458 k-points) on 4 vCPUs (Intel Xeon)."]}}